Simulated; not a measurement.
{"formula": "CrSn3Se6", "space_group": "R3", "property": "Bader charges", "method": {"name": "r²SCAN+rVV10, with Bader's analysis of the density", "program": "our DFT code", "known_error": "In our tests on over 100 crystals, our DFT code's and VASP's mean charges of an element differed by 0.01 e in the median, and by about 0.3 e at most, in perchlorates, where our DFT code's match a calculation with all the electrons."}, "notes": ["Sites are numbered by element in the order of the structure's list, and are given only where an element's atoms differ by 0.05 e or more.", "A Bader charge is not an oxidation state: in a salt it's usually smaller, and in an alloy it also counts how the atoms share the space.", "Our own script averages the atoms' charges, and gives any maximum of the density on a bond between two like atoms of a non-metal or metalloid to those atoms.", "Electrons between the atoms, as in an electride, count as an atom's unless the density has a maximum there.", "The values leave out spin–orbit coupling.", "The remaining notes are on the crystal's structure and ground state.", "Without a U, r²SCAN+rVV10 can turn an insulating sulfide or selenide with moments into a metal, as r²SCAN did GaV₄S₈ in our tests, though most such metals had no gap in HSE06 either.", "r²SCAN+rVV10 can give a metal moments that are too large, or that the real one lacks, and can choose the wrong order."], "values": {"mean_charges_e": {"Cr": 1.24, "Sn": 1.13, "Se": -0.77}, "charges_of_unlike_sites_e": {"Sn1": 1.08, "Sn2": 1.03, "Sn3": 1.3}, "mean_basin_volumes_Å3": {"Cr": 10.9, "Sn": 20.9, "Se": 30.2}}, "structure": {"cell": {"a": 6.834, "c": 18.906}, "sites": [["Cr", "3a", 0, 0, 0], ["Sn", "3a", 0, 0, 0.2023], ["Sn", "3a", 0, 0, 0.4791], ["Sn", "3a", 0, 0, 0.6781], ["Se", "9b", 0.0493, 0.3426, 0.5908], ["Se", "9b", 0.0557, 0.6889, 0.7507]], "relaxed_in": "r²SCAN+rVV10", "starting_structure": "a calculated one from the Alexandria database"}, "ground_state": {"method": "r²SCAN+rVV10", "program": "our DFT code", "energy_above_hull_meV_per_atom": 105, "magnetic_order": "ferromagnetic"}, "run_times": {"this_property": ["Our DFT code, r²SCAN+rVV10 single point with Bader charges (10 atoms, 8×8×8 k-mesh, spin-polarised): 78 s on 16 vCPUs (AMD EPYC)."]}}